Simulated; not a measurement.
{"formula": "Nd(IO3)3", "space_group": "P2_1/c", "property": "point defect", "of": {"defect": "Mg on Nd's site"}, "method": {"name": "r²SCAN supercell at one k-point, searched from several starting structures in PBEsol, corrected for its size, and set against HSE06's band edges", "program": "VASP 6.6.1, with our DFT code for the band edges and the permittivity, and pydefect 0.10.1 for the correction", "known_error": "Twenty-four acceptors' levels were 0.26 eV from measured ones on average, and mostly too deep; formation energies were 0.5 eV off for Schottky and Frenkel pairs, nearly all in halides, and a like calculation of neutral oxygen vacancies was 0.8 eV off."}, "notes": ["Charges from +3 to −1 were calculated, in a supercell of 104 atoms whose images lie 10.7 Å apart. There, at one mean-value k-point, away from Γ, VASP relaxed 15 defect structures with PBEsol, and then, with r²SCAN, the best at each charge that the defect held. A relaxation stops, often at its first step in the second functional, once it is predicted to gain under 4 meV more in the first or 8 meV in the second, and that gain is counted. One that runs out of steps may have up to 50 meV left. The size correction (after Kumagai and Oba) uses a static permittivity of 8.8 to 15.2 by axis.", "This Mg has no valence electron left to give once the defect's charge is −1, so at +1 the further holes are on the host's atoms. Only the nearest neighbours are listed, so longer bonds may be left out. HSE06 often makes so wide a gap too narrow, by a few tenths of an eV or, in the widest, by over 2 eV, so levels may lie further from one edge or both than is given, and one just inside the true gap may be missed. The edges' error also passes into the formation energies of charged states, and of those with a shallow or localised carrier.", "The remaining notes are on the crystal's structure and ground state.", "Nd is calculated as trivalent, with its 4f electrons held in the core, so their moment and levels are left out. Its PAW file is pslibrary's, regenerated with an added f projector that was set by agreement with VASP.", "The gap in r²SCAN is usually too narrow, but the 4f levels that are left out, above all Pr's and Tb's, can really lie inside a wide gap, and make the real one narrower still.", "The ground state's values with spin–orbit coupling are our DFT code's without it, plus the changes that VASP finds in r²SCAN, since our DFT code can't add it with our PAW files that hold 4f electrons in the core."], "caution": "Some of these results are doubtful; see the notes after them.", "structure": {"cell": {"a": 8.866, "b": 5.947, "c": 16.839, "beta": 114.56}, "sites": [["Nd", "4e", 0.1396, 0.2313, 0.0996], ["I", "4e", 0.0703, 0.1863, 0.3507], ["I", "4e", 0.3591, 0.6393, 0.5225], ["I", "4e", 0.4168, 0.5916, 0.801], ["O", "4e", 0.0609, 0.0528, 0.703], ["O", "4e", 0.0931, 0.0894, 0.458], ["O", "4e", 0.0952, 0.609, 0.67], ["O", "4e", 0.1349, 0.5975, 0.4911], ["O", "4e", 0.3338, 0.5892, 0.8829], ["O", "4e", 0.3428, 0.1834, 0.2548], ["O", "4e", 0.3595, 0.0859, 0.9471], ["O", "4e", 0.3702, 0.5003, 0.1329], ["O", "4e", 0.4028, 0.0304, 0.1194]], "relaxed_in": "r²SCAN", "starting_structure": "a calculated one from the Materials Project"}, "values": {"host_band_gap_eV": 4.91, "stable_charges": [2, 1, -1], "further_charges_may_be_stable": true, "transition_levels": [{"charges": "+2/+1", "above_valence_band_eV": 1.02, "below_conduction_band_eV": 3.89}, {"charges": "+1/-1", "above_valence_band_eV": 1.19, "below_conduction_band_eV": 3.72}], "formation_energy_with_fermi_level_at_valence_band_top_eV": {"+2": 0.27, "+1": 1.28, "-1": 3.66}, "formation_energy_with_fermi_level_in_mid_gap_eV": 1.21, "growth_for_these_energies": {"chemical_potentials_from_elements_at_0_K_eV": {"Mg": -6.16, "Nd": -9.66}, "in_equilibrium_with": ["I₂ gas at 1000 K and 1 bar", "solid Nd₃IO₈ (structure by analogy)", "solid Mg(IO₃)₂ from the Materials Project"]}, "unpaired_electrons_outside_4f_shells": {"+2": 1, "+1": 0, "-1": 0}}, "ground_state": {"method": "r²SCAN", "program": "our DFT code", "energy_above_hull_meV_per_atom": 0, "magnetic_order_without_4f_moments": "none"}, "notes_on_the_results": {"notes": ["Aligned by the mean electrostatic potential, HSE06's valence-band top lies 0.66 eV below r²SCAN's, and its conduction-band bottom 0.35 eV above r²SCAN's, whose gap is 3.90 eV with the supercell's settings. These values leave out spin–orbit coupling, which narrows the ground state's gap by 0.09 eV. The 4f electrons of Nd are held in the core, so any band edge, level or trapping that they would bring is left out. Unless it is said below, a deep level stays put while those edges move, so its depth changes by that edge's shift.", "The level (+1/−1) takes more than one electron at once, but there the charge 0 lies 0.01 eV higher with its hole self-trapped (and its self-interaction taken out), so near that a negative U isn't shown.", "At a charge of −1, it has 6 O at 2.07 to 2.45 Å, where Nd had 9 O at 2.41 to 2.84 Å (of which 3 O are now 2.87 to 3.37 Å away), and lies 0.4 Å off the site. At a charge of +1, it has 7 O at 2.08 to 2.47 Å, where Nd had 9 O at 2.41 to 2.84 Å (of which 2 O are now 3.27 Å away), and lies 0.5 Å off the site, and one O atom has moved 1.0 Å off its site, and two O have formed a bond of 1.46 Å. At a charge of +2, with one unpaired electron and 93% of the atoms' spin on two O, it has 6 O at 2.03 to 2.21 Å, where Nd had 9 O at 2.41 to 2.84 Å (of which 3 O are now 2.67 to 3.29 Å away), and lies 0.6 Å off the site, and one O atom has moved 1.3 Å towards the defect's site, and two O have formed a bond of 1.32 Å.", "By these energies the crystal can't form from I₂ and O₂ at 1000 K and 1 bar (−1.06 eV for I and −1.10 eV for O), so the growth that needs the least of those gases is taken, whether or not it is the best. The competing phases have Nd only as trivalent, so a real phase with another valence could raise the defect's least cost.", "The following capture's numbers are only for information, and aren't settled, since one of its two states is never stable. At a charge of 0 the defect can capture an electron from the conduction-band bottom, which frees 3.72 eV. The atoms then move, by 4.3 amu^½ Å in mass-weighted distance, and give 1.38 eV to phonons, so the emission peaks at 2.34 eV. Of that relaxation, 0.28 eV is the correction for the cell's size, mostly for the ions' polarisation beyond it. The motion and its forces are only those within the cell. By the forces that set off that motion, the phonons' mean energy is 50 meV, and so the Huang–Rhys factor is 28. That makes the band 0.62 eV wide at half its height in the cold, and 0.72 eV at 300 K. The two states' parabolas cross 0.99 eV up, which is the classical barrier to capture without light. Any error in HSE06's gap passes into these energies. This capture is at the level (0/−1), 1.18 eV above the valence-band top and 3.72 eV below the conduction-band bottom. That isn't among the levels above, since the state at a charge of 0 misses being stable by 0.01 eV where it comes nearest. In that state the hole traps itself. 70% of its orbital is on one O, with 15% on another O nearby. The first O's bond to I, of 1.83 Å, lengthens by 0.12 Å, its bond to Mg, of 2.45 Å, lengthens by 0.08 Å, and its bond to Nd, of 2.77 Å, lengthens by 0.11 Å. Another bond of 2.52 Å, between one I and one O, shortens by 0.31 Å. Farther out, one O at 2.67 Å moves most, by 0.43 Å.", "With the Fermi level at the valence-band top, the formation energy is 2.48 eV at a charge of 0. By these runs that charge is never stable.", "With the Fermi level less than 1.24 eV below the conduction-band bottom its energy is below zero, so it would form until it had pushed the Fermi level back."]}, "run_times": {"this_property": ["Our DFT code, r²SCAN single point (52 atoms, 12 k-points): 10 s on 16 vCPUs (AMD EPYC).", "Our DFT code, HSE06 single point with band energies (52 atoms, 8 k-points, bands at 2 k-points): 5.0 min on 32 vCPUs (Intel Xeon).", "Our DFT code, r²SCAN single point with band energies (52 atoms, 30 k-points, bands at 4 k-points): 18 s on 16 vCPUs (Intel Xeon).", "Our DFT code, r²SCAN DFPT Γ-point phonons, permittivity and Born charges with their ground state (52 atoms, 12 k-points, 48-point k-mesh for the field's response in a reduced basis): 86 min on 16 vCPUs (AMD EPYC).", "pydefect, finite-size charge corrections, 26 runs: 2 to 7 s each on 4 vCPUs, summing to 80 s.", "Its runs, timed or not, include those on the perfect crystal, and any on an element, but not those behind its hull of competing phases."]}}